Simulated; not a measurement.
{"formula": "Na2CoPt2O6", "space_group": "C2/m", "property": "relaxed structure and formation energy", "method": {"name": "r²SCAN+U (U = 2.3 eV on Co)", "program": "our DFT code", "known_error": "On oxides and halides with a U in our tests, it missed measured formation enthalpies by 0.03 eV per atom and volumes by 1% on average. Its competing phases and elements may have used any of our builds. Put on one zero, their energies agreed within 0.13 meV per atom in nine of ten, but about one magnetic run in fifty ended in another state."}, "notes": ["A learned potential took the relaxation's first steps, and DFT finished it. No distortion of lower symmetry was looked for, except any that an order of spins or orbitals brings, so the crystal may be unstable against one.", "The values with spin–orbit coupling rest on a further run, with no atom moved and the spins started along c. All the others leave it out. In our tests on six compounds, our DFT code and VASP differed by 0.01 eV per atom on average in the coupling's effect on the formation energy.", "The hull is built from a list of measured and predicted phases of these elements, in the same method. Most of those were relaxed by a learned potential and then loosely by DFT, which in a few left the potential's cell as it was.", "The energies of the metals with a U, and of O₂, F₂ and Cl₂, each have a shift that is fitted to measured formation enthalpies.", "A label such as O1 counts that element's sites, in the structure's order.", "The formation energy is relative to bcc Na, Co's fitted energy, fcc Pt and O₂'s fitted energy.", "Our list of phases has no other structure of this formula, so none was compared.", "In our tests on oxides, the gap in r²SCAN with a U missed measured ones by 0.5 eV on average, and was about as often too wide as too narrow.", "r²SCAN+U can choose the wrong magnetic order, or give one to a crystal that really has none."], "caution": "Some of these results are doubtful; see the notes after them.", "structure": {"cell": {"a": 5.318, "b": 9.354, "c": 5.586, "beta": 108.26}, "sites": [["Na", "4g", 0, 0.1638, 0], ["Co", "2c", 0, 0, 0.5], ["Pt", "4h", 0, 0.3347, 0.5], ["O", "4i", 0.2738, 0, 0.3079], ["O", "8j", 0.2332, 0.1747, 0.6941]], "relaxed_in": "r²SCAN+U (U = 2.3 eV on Co)", "before_relaxation": {"source": "a calculated one from the Alexandria database", "space_group": "C2/m", "cell": {"a": 5.387, "b": 9.478, "c": 5.69, "beta": 108.28}, "sites": [["Na", "4g", 0, 0.1644, 0], ["Co", "2c", 0, 0, 0.5], ["Pt", "4h", 0, 0.3346, 0.5], ["O", "4i", 0.2718, 0, 0.3111], ["O", "8j", 0.2325, 0.1745, 0.6926]]}}, "values": {"formation_energy_eV_per_atom": -1.239, "energy_above_hull_meV_per_atom": 0, "band_gap_eV": 2.04, "gap_is_direct": false, "least_direct_gap_eV": 2.11, "density_g_per_cm3": 7.44, "volume_Å3_per_atom": 11.99, "magnetic_order": "ferromagnetic", "kind_of_order_is_decided_in_this_method": false, "net_moment_μB_per_formula_unit": 3.0, "formation_energy_with_spin_orbit_eV_per_atom": -1.254, "band_gap_with_spin_orbit_eV": 2.07, "dimensions_of_bonding": 3, "is_polar": false, "nearest_neighbours_Å": {"Pt–O": 2.03, "Co–O": 2.06, "Na–O": 2.39}, "neighbours": {"Na": "6 O (2 at 2.39, 2 at 2.41 and 2 at 2.42 Å) [NaO₆ octahedron, angles 78 to 102°]", "Co": "6 O (2 at 2.06 and 4 at 2.13 Å) [CoO₆ octahedron, angles 80 to 100°]", "Pt": "6 O (2 at 2.03 and 4 at 2.04 Å) [PtO₆ octahedron, angles 81 to 98°]", "O1": "2 Pt at 2.04 Å, 1 Co at 2.06 Å and 2 Na at 2.42 Å", "O2": "2 Pt at 2.03 and 2.04 Å, 1 Co at 2.13 Å and 2 Na at 2.39 and 2.41 Å"}, "shortest_distances_of_other_pairs_Å": {"Na–Na": 3.06, "Co–Pt": 3.08, "Pt–Pt": 3.09, "Na–Co": 3.19, "Na–Pt": 3.2}, "lowest_mixture_of_other_formulas": [{"formula": "Na2PtO3", "space_group": "Fddd", "share_of_atoms": 0.436, "formation_energy_eV_per_atom": -1.409, "structure_is_from": "the Materials Project"}, {"formula": "NaPt3O6", "space_group": "Cmmm", "share_of_atoms": 0.303, "formation_energy_eV_per_atom": -0.951, "structure_is_from": "Alexandria"}, {"formula": "Co3O4", "space_group": "Fd-3m", "share_of_atoms": 0.212, "formation_energy_eV_per_atom": -1.309, "structure_is_from": "the Materials Project"}, {"formula": "NaPt3O4", "space_group": "Pm-3n", "share_of_atoms": 0.049, "formation_energy_eV_per_atom": -0.984, "structure_is_from": "the Materials Project"}], "energy_above_that_mixture_meV_per_atom": -11}, "notes_on_the_results": {"notes": ["Another state ties with parallel spins, which are shown by convention.", "The lowest orders that were compared lie within 1 meV per magnetic atom of each other, so in this method the crystal would order only below about 10 K, if at all, unless other pairs of spins couple more strongly.", "Through its 6 O, Na shares edges with 3 Na, 2 Co and 4 Pt, and corners with 2 Co and 4 Pt. Through its 6 O, Co shares edges with 4 Na and 6 Pt, and corners with 4 Na. Through its 6 O, Pt shares edges with 4 Na, 3 Co and 3 Pt, and corners with 4 Na.", "The magnetic order is undecided, since the lowest states are too close to rank with confidence.", "Occupations of the d shells' natural orbitals, out of 1 for each spin, with U = 2.3 eV on Co: Co, majority 1.00 × 4, 0.99 and minority 0.99 × 2, 0.14, 0.11, 0.04.", "The electrons with a U may settle in several states, and this is the lowest that a search found in this cell.", "The band gap runs from the top of the valence bands at a point near k = (0.29, 1, −0.07) in the majority spin to the bottom of the conduction bands at a point near k = (0.7, 0, −0.32) in the other. The least direct gap within one spin lies at a point near k = (0.26, 1, 0.32). Here k is in the reciprocal axes of the conventional cell."]}, "run_times": {"relaxation_and_ground_state": ["The learned potential PET-OMat, first guess at the structure, which DFT may not use (11 atoms): 13 s on 4 vCPUs (Intel Xeon).", "Our DFT code, r²SCAN+U single point, 12 runs: from 6 s (11 atoms, 80 k-points, light settings) to 18 s (22 atoms, 40 k-points, spin-polarised, light settings) on 4 vCPUs, summing to 2.5 min.", "Our DFT code, r²SCAN+U single point, 4 runs (spin-polarised): from 13 s (22 atoms, 40 k-points, light settings) to 36 s (22 atoms, 144 k-points) on 16 vCPUs, summing to 1.7 min.", "Our DFT code, r²SCAN+U search for the lowest filling of the orbitals, 3 runs (11 atoms, 3×3×3 k-mesh, spin-polarised, light settings): 16 s to 2.0 min each on 4 vCPUs, summing to 3.0 min.", "Our DFT code, r²SCAN+U relaxation, 2 runs (11 atoms, 80 k-points, spin-polarised): 15 s (5 steps) and 15 s (6 steps) on 16 vCPUs (Intel Xeon).", "Our DFT code, r²SCAN+U single point with band energies, 2 runs (11 atoms, 288 k-points, spin-polarised): 14 s (bands at 152 k-points) and 23 s (bands at 21 k-points) on 16 vCPUs.", "Our DFT code, r²SCAN+U single point with band energies (11 atoms, 45 k-points, bands at 18 k-points, spin-polarised): 20 s on 4 vCPUs (Intel Xeon).", "Our DFT code, r²SCAN+U+SOC single point with band energies (11 atoms, 45 k-points, bands at 18 k-points): 16 s on 16 vCPUs (Intel Xeon).", "Together these used 73 vCPU-minutes."]}}